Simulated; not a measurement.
{"formula": "Bi5Zr2O12", "space_group": "C2/m", "property": "band gap", "method": {"name": "HSE06, without phonons or spin–orbit coupling", "program": "dft", "known_error": "We have no test on such magnets, and in our tests on 44 magnetic insulators of 3d metals HSE06 missed the measured gap by 0.7 eV on average."}, "notes": ["The least direct gap is taken within one spin.", "Spin–orbit coupling, which is left out, may narrow or close this gap.", "In our tests on 266 insulators with bismuth, it took 0.45 eV off the gap in the median, and up to 1.7.", "HSE06's band edges were sought on its k-mesh, at points where the ground state's bands lie at or near their edges, and where its own levels pointed to a narrower gap. So a place that symmetry doesn't fix is usually taken from those bands, and is only rough.", "HSE06 with spin–orbit coupling isn't set up here for magnets.", "Coordinates of k are in the reciprocal axes of the conventional cell.", "The remaining notes are on the crystal's structure and ground state.", "Without a U, r²SCAN can turn an insulating oxide or halide with moments into a metal.", "r²SCAN can give a metal moments that are too large, or that the real one lacks, and can choose the wrong order."], "caution": "The crystal's structure or ground state is in some doubt; see the notes after the results.", "values": {"band_gap_eV": 0.55, "gap_type": "between opposite spins", "valence_top_at": "zone-boundary point k = (1, 0, −0.5)", "conduction_bottom_at": "near k = (0, 0.63, 0)", "least_direct_gap_eV": 1.42, "least_direct_gap_at": "zone-boundary point k = (0.5, 0.5, 0)", "band_gap_with_spin_orbit_eV": null, "sizes_of_the_largest_moments_within_atomic_spheres_μB": {"O": 0.16, "Bi": 0.12}}, "structure": {"cell": {"a": 13.163, "b": 6.41, "c": 7.316, "beta": 108.74}, "sites": [["Bi", "2a", 0, 0, 0], ["Bi", "4i", 0.2807, 0, 0.1565], ["Bi", "4i", 0.3195, 0, 0.6759], ["Zr", "4h", 0, 0.2456, 0.5], ["O", "4i", 0.0065, 0, 0.6884], ["O", "4i", 0.493, 0, 0.6867], ["O", "8j", 0.1396, 0.222, 0.0993], ["O", "8j", 0.1668, 0.2845, 0.5926]], "relaxed_in": "r²SCAN", "starting_structure": "a calculated one from the Alexandria database"}, "ground_state": {"method": "r²SCAN", "program": "dft", "energy_above_hull_meV_per_atom": 95, "band_gap_eV": 0.0, "band_gap_with_spin_orbit_eV": 0.0, "magnetic_order": "ferromagnetic", "kind_of_order_is_decided_in_this_method": false}, "notes_on_the_results": {"notes": ["The valence top is in the majority spin, and the conduction bottom in the other.", "The structure was relaxed as a metal's, since r²SCAN leaves it no gap.", "The remaining notes are on the crystal's structure and ground state.", "The magnetic order is undecided, since the lowest states are too close to rank with confidence."]}, "run_times": {"this_property": ["HSE06 single point with band energies, 2 runs (19 atoms, 60 k-points, bands at 7 k-points, spin-polarised): 68 s to 1.8 min each on 16 vCPUs (AMD EPYC)."]}}